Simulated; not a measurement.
{"formula": "Ca4Sb2O", "space_group": "I4/mmm", "property": "doping limits", "method": {"name": "r²SCAN+rVV10 supercells of the charged native defects, at one k-point, corrected for their size, and set against HSE06's band edges", "program": "VASP 6.6.1, with our DFT code for the band edges and the permittivity, and pydefect 0.10.1 for the correction", "known_error": "Where two crystals' limits differed by 0.75 eV or more, the one with the lower value had reached the higher measured carrier density in 26 of 26 p-type pairs, mostly against three oxides, and 36 of 47 n-type ones, and in wide gaps the limits can be too hopeful by 0.7 eV or more."}, "notes": ["The limits are from vacancies of Ca, Sb and O; interstitial Ca, Sb and O; the antisites O on Sb, O on Ca, Sb on Ca, Ca on O, Ca on Sb and Sb on O. Net charges are in brackets, with any spin. With its electrons paired, each is taken at its usual charges, or, if it has none, at growing charges of both signs, up to one that is too great for it, and beyond 4 only as far as its ions' full charges lead. Unpaired electrons are tried where one of those states has a level for them. A listed state needn't be the defect's stable one anywhere in the gap, and at a high charge may include carriers that the host traps beside it. The supercell has 49 atoms, and its images lie 10.4 Å apart. There, at one mean-value k-point, away from Γ, VASP relaxed 111 defect structures with PBEsol, and then, with r²SCAN+rVV10, each defect's best at each charge that it held. A relaxation stops, often at its first step in the second functional, once it is predicted to gain under 4 meV more in the first or 8 meV in the second, and that gain is counted. One that runs out of steps may have up to 50 meV left. The size correction (after Kumagai and Oba) uses a static permittivity of 17 to 33 by axis.", "A limit is the Fermi level at which the first of these native defects costs nothing, and says nothing of whether a dopant dissolves or is shallow.", "The remaining notes are on the crystal's structure and ground state.", "The gap in r²SCAN+rVV10 is typically 20 to 30% too narrow, by our tests.", "With spin–orbit coupling a gap in r²SCAN+rVV10 is usually too narrow, so it needn't be nearer the real one than the gap without."], "structure": {"cell": {"a": 4.668, "c": 16.212}, "sites": [["Ca", "4c", 0, 0.5, 0], ["Ca", "4e", 0, 0, 0.1651], ["Sb", "4e", 0, 0, 0.3607], ["O", "2a", 0, 0, 0]], "relaxed_in": "r²SCAN+rVV10", "starting_structure": "a measured one from the Crystallography Open Database"}, "values": {"host_band_gap_eV": 1.54, "p_type_limit_above_valence_band_eV": -0.73, "n_type_limit_below_conduction_band_eV": -0.59, "growth_for_these_limits": "the best for each doping"}, "ground_state": {"method": "r²SCAN+rVV10", "program": "our DFT code", "energy_above_hull_meV_per_atom": 0, "magnetic_order": "none"}, "notes_on_the_results": {"notes": ["Aligned by the mean electrostatic potential, HSE06's valence-band top lies 0.18 eV below r²SCAN+rVV10's, and its conduction-band bottom 0.15 eV above r²SCAN+rVV10's, whose gap is 1.21 eV with the supercell's settings. These values leave out spin–orbit coupling, which narrows the ground state's gap by 0.18 eV. The chemical potentials are bounded by the crystal's competing phases, calculated in our DFT code with r²SCAN+rVV10 at 0 K, and by O₂ at 1000 K and 1 bar, with free energies from CODATA and the NIST-JANAF tables. Any lower form of its own formula is ignored.", "p-type limit: −0.73 eV, counted from the valence-band top into the gap, and so inside the band. Only with the Fermi level there would the Sb vacancy (3+) and interstitial Sb (3+) cost nothing. This is in the growth that favours p-type doping most, with chemical potentials, counted from the elements at 0 K, of −1.96 eV for Ca, −0.37 eV for Sb and −4.60 eV for O, in equilibrium with solid CaO from the Materials Project.", "In that growth, with the Fermi level at the valence-band top, the formation energies, in the order in which the donors would pin it, are 2.19 eV for the Sb vacancy (3+), 2.19 eV for interstitial Sb (3+), 1.49 eV for the O vacancy (2+), 1.58 eV for interstitial Ca (2+), 3.80 eV for Ca on O (4+), 2.00 eV for the Sb vacancy (2+, spin 1/2), 3.23 eV for Ca on O (3+, spin 1/2), 5.42 eV for Ca on Sb (5+), 1.09 eV for Sb on Ca (+), 4.55 eV for Ca on Sb (4+, spin 1/2), 2.31 eV for interstitial Sb (2+, spin 1/2), 1.29 eV for the O vacancy (+, spin 1/2), 4.47 eV for Ca on Sb (3+), 3.89 eV for Ca on O (2+), 2.09 eV for O on Sb (+), 2.50 eV for interstitial Sb (+), 2.59 eV for the Sb vacancy (+), 5.46 eV for Ca on Sb (2+, spin 1/2) and 6.77 eV for Ca on Sb (+, spin 1). Where a defect costs more at a greater charge, by these energies it never takes that charge with the Fermi level in the gap. Around the Sb vacancy (3+), its 9 nearest Ca (at first 3.17 to 3.33 Å away) move about 0.2 Å outwards.", "n-type limit: −0.59 eV, counted from the conduction-band bottom into the gap, and so inside the band. Only with the Fermi level there would the Ca vacancy (2−) cost nothing. This is in the growth that favours n-type doping most, with chemical potentials, counted from the elements at 0 K, of 0.00 eV for Ca, −3.30 eV for Sb and −6.56 eV for O, in equilibrium with elemental Ca and solid CaO from the Materials Project.", "In that growth, with the Fermi level at the conduction-band bottom, the formation energies, in the order in which the acceptors would pin it, are 1.17 eV for the Ca vacancy (2−), 4.82 eV for O on Ca (4−), 2.55 eV for interstitial O (2−), 8.21 eV for Sb on Ca (5−), 5.61 eV for O on Ca (3−, spin 1/2), 6.15 eV for Sb on Ca (3−), 5.29 eV for O on Ca (2−), 6.21 eV for Sb on Ca (2−, spin 1/2), 3.72 eV for Ca on Sb (−, spin 2), 5.02 eV for interstitial Sb (−), 5.14 eV for Sb on O (−) and 6.29 eV for Sb on Ca (−). Where a defect costs more at a greater charge, by these energies it never takes that charge with the Fermi level in the gap. Around the Ca vacancy (2−), its 2 nearest O (at first 2.33 Å away) move about 0.1 Å outwards.", "O on Ca (2+), O on Ca (+), Sb on Ca (3+) and Sb on Ca (2+) are left out, since each doesn't hold that charge here, and takes electrons from the valence band or from distant atoms. The Sb vacancy (3−), the Sb vacancy (−), the Sb vacancy (2−), interstitial Sb (3−), interstitial Sb (2−), Sb on Ca (4−), Ca on O (2−), Ca on O (−), Ca on Sb (3−) and Ca on Sb (2−) are left out, since each doesn't hold that charge here, and gives electrons to the conduction band or to distant atoms. Whether a defect holds a charge was tested only in PBEsol or r²SCAN, so a state that is left out might be held with the Fermi level between r²SCAN's band edge and HSE06's. Both limits lie beyond r²SCAN's own band edges, so such a state could pin the Fermi level sooner. A hole or an electron in a wide orbital that is made of a band's own states is taken to move with that band's edge from r²SCAN to HSE06. The formation energies above include that change, which is 0.30 eV for Sb on Ca (5−) and 0.15 eV for Ca on Sb (−, spin 2). Far inside a band, a charge state that wasn't calculated can form first. So may one that the defect doesn't hold at the band's edge. Such a limit can therefore be too hopeful, by up to about 1 eV."]}, "run_times": {"this_property": ["Our DFT code, r²SCAN single point, 2 runs (7 atoms): 6 s (75 k-points) and 7 s (243 k-points) on 4 vCPUs (Intel Xeon Platinum 8488C).", "Our DFT code, r²SCAN single point with band energies, 5 runs (7 atoms, 75 k-points): from 4 s (bands at 5 k-points) to 8 s (bands at 55 k-points) on 4 vCPUs, summing to 29 s.", "Our DFT code, HSE06 single point with band energies (7 atoms, 147 k-points, bands at 2 k-points): 58 s on 16 vCPUs (AMD EPYC).", "Our DFT code, r²SCAN single point with band energies (7 atoms, 147 k-points, bands at 4 k-points): 7 s on 4 vCPUs (AMD EPYC).", "Our DFT code, r²SCAN DFPT Γ-point phonons, permittivity and Born charges with their ground state (7 atoms, 100 k-points, 600-point k-mesh for the density and further k-points of its own for the field's response): 37 s on 16 vCPUs (AMD EPYC).", "pydefect, finite-size charge corrections, 145 runs: 2 to 4 s each on 4 vCPUs, summing to 6.1 min.", "Its runs, timed or not, include those on the perfect crystal, and any on an element, but not those behind its hull of competing phases."]}}